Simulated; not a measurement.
{"property": "how strain changes a point defect's energies", "host": "bcc Ta", "formula": "Ta", "defect": "Mn on a site of Ta", "symbol": "Mn_Ta", "method": "Plane-wave PAW DFT, in a supercell of 128 sites with 6×6×6 k-points, Methfessel–Paxton smearing of 0.2 eV and the defect's own symmetry, at 0 K and without vibrations, dispersion or spin–orbit coupling. It started on that site and was rattled and relaxed, and no other site was searched. PBEsol relaxed the atoms to 0.005 eV/Å without strain, and to 0.01 at each strain of the series. r²SCAN and RPBE each moved the atoms again, without strain. Each method has its own lattice and elastic constants, and its cutoff's middle is 390 eV in PBEsol, 570 eV in r²SCAN and 390 eV in RPBE. Each relaxed cell was searched for lower electronic states of that symmetry. A strained one starts from the unstrained structure and magnetic order, so another form may come lower under strain. Dipoles come from the stress less the perfect supercell's, averaged over the defect's own symmetry.", "known_error": "On about 4×4×4 k-points the main method (PBEsol, or RPBE in Fe, Co and Ni) missed 63 measured volumes of solutes and vacancies in elemental metals by just over 25% of their mean size on average, with every clear sign right, which narrowly fails a mark that was set beforehand. It was worst in iron and for both vacancies that were checked, whose contractions came out about twice the measured ones. No compound was checked. The series' departures from straight lines depend on the k-mesh, and are unsure.", "definitions": "Strain and stress are positive in tension. The conventional cell's a lies along x and its b in the plane of x and y, and tensors are listed as xx, yy, zz, yz, xz and xy. The elastic dipole is minus the formation energy's slope in the strain, with the atoms' chemical potentials fixed. The relaxation volume is that energy's slope in the pressure, where 1 Å³ is 6.24 meV/GPa. It's the crystal's change of volume at a fixed number of sites. An atom's listed neighbours are only its nearest, and may leave out bonds that are over about a tenth longer. Under biaxial strain the crystal is a film on the named plane with a free face, and under uniaxial stress a bar along the named direction with free sides, both by linear elasticity.", "notes": [], "host_crystal": {"space_group": "Im-3m", "a_b_c_Å": {"PBEsol": [3.281, 3.281, 3.281], "r²SCAN": [3.304, 3.304, 3.304], "RPBE": [3.339, 3.339, 3.339]}, "volume_per_atom_Å3": {"PBEsol": 17.65, "r²SCAN": 18.04, "RPBE": 18.61}, "bulk_modulus_GPa": {"PBEsol": 206, "r²SCAN": 201, "RPBE": 186}, "elastic_constants_in_PBEsol_GPa": {"C11": 286, "C12": 166, "C44": 77}}, "structure_in_PBEsol": {"point_group_within_0.04_Å": "m-3m", "in_words": "One Mn has 8 Ta at 2.74 Å, and lies on a site of Ta, which in the perfect crystal has 8 neighbours at a mean 2.84 Å.", "nearest_atoms_Å": ["Mn 0.00 0.00 0.00", "Ta 1.58 1.58 -1.58", "Ta -1.58 -1.58 1.58", "Ta -1.58 -1.58 -1.58", "Ta -1.58 1.58 -1.58", "Ta 1.58 1.58 1.58", "Ta 1.58 -1.58 -1.58", "Ta 1.58 -1.58 1.58", "Ta -1.58 1.58 1.58"]}, "Bader_charges_and_volumes_in_PBEsol": "Mn -0.55 e and 14.7 Å³", "elastic_dipole_eV": {"PBEsol": [-9.3, -9.3, -9.3, 0.0, 0.0, 0.0], "r²SCAN": [-9.4, -9.4, -9.4, 0.0, 0.0, 0.0], "RPBE": [-8.8, -8.8, -8.8, 0.0, 0.0, 0.0]}, "relaxation_volume_Å3": {"PBEsol": -7.3, "r²SCAN": -7.5, "RPBE": -7.5}, "slopes_of_the_formation_energy": {"meV_per_%_of_biaxial_strain": {"(1 1 0)": {"PBEsol": 90, "r²SCAN": 90, "RPBE": 87}}, "meV_per_%_of_strain_under_uniaxial_stress": {"[1 0 0]": {"PBEsol": 25, "r²SCAN": 24, "RPBE": 21}}}, "agreement_of_the_methods": "Each of the defect's volumes and slopes has 3 methods. Of the 3 that aren't close to zero, they agree on every sign, and their range is a median 4% of the largest size.", "series_in_PBEsol": {"hydrostatic_pressure": {"volume_change_%": [-1.5, 0.0, 1.5], "pressure_GPa": [3.18, 0.0, -3.0], "defect": {"change_in_formation_energy_meV": [-143, 0, 137], "mean_distance_from_Mn_to_its_8_nearest_Ta_Å": [2.726, 2.738, 2.751]}}, "biaxial_strain_on_(1 1 0)": {"strain_%": [-2.0, -1.0, 0.0, 1.0, 2.0], "stress_GPa": [-6.45, -3.11, 0.0, 2.81, 5.25], "volume_change_per_unit_strain": 0.96, "defect": {"change_in_formation_energy_meV": [-209, -97, 0, 82, 146], "mean_distance_from_Mn_to_its_8_nearest_Ta_Å": [2.722, 2.73, 2.738, 2.747, 2.754]}}, "uniaxial_stress_along_[1 0 0]": {"strain_%": [-1.0, 0.0, 1.0], "stress_GPa": [-1.66, 0.0, 1.61], "volume_change_per_unit_strain": 0.26, "defect": {"change_in_formation_energy_meV": [-25, 0, 24], "mean_distance_from_Mn_to_its_8_nearest_Ta_Å": [2.737, 2.738, 2.741]}}}, "run_times": ["PBEsol relaxation, in the DFT code (128 atoms): 460 s on 32 vCPUs (Intel Xeon).", "PBEsol relaxation and search for lower states of the perfect supercell, in the DFT code (128 atoms): 123 s on 32 vCPUs (AMD EPYC).", "PBEsol relaxation and search for lower states, in the DFT code (128 atoms): 418 s on 32 vCPUs (AMD EPYC).", "PBEsol relaxations and searches for lower states under strain of the perfect supercell, in the DFT code, 3 runs (128 atoms): 315 to 1,614 s each on 32 vCPUs (AMD EPYC).", "PBEsol relaxations and searches for lower states under strain, in the DFT code, 3 runs (128 atoms): 578 to 3,393 s each on 32 vCPUs (AMD EPYC, Intel Xeon).", "r²SCAN relaxation and search for lower states of the perfect supercell, in the DFT code (128 atoms): 367 s on 32 vCPUs (AMD EPYC).", "r²SCAN relaxation and search for lower states, in the DFT code (128 atoms): 827 s on 32 vCPUs (AMD EPYC).", "RPBE relaxation and search for lower states of the perfect supercell, in the DFT code (128 atoms): 116 s on 32 vCPUs (AMD EPYC).", "RPBE relaxation and search for lower states, in the DFT code (128 atoms): 311 s on 32 vCPUs (AMD EPYC)."]}